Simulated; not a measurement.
{"formula": "Na2Pb3HfS6", "space_group": "C2/m", "property": "spin–orbit splittings at the band edges", "method": {"name": "r²SCAN with spin–orbit coupling", "program": "dft", "known_error": "In our tests on 11 semiconductors with no atom heavier than tellurium, r²SCAN's split-off energies were typically 5% under the measured ones (in Carrier and Wei, arXiv:cond-mat/0403409), while its gaps are usually too narrow, and its spin splittings have had only one test against measurement (Sakano et al., arXiv:1205.3005)."}, "notes": ["The bands, and so the gap, were made self-consistent with spin–orbit coupling, with no atom moved.", "The crystal has an inversion, which with time reversal keeps every level twofold, so no band's spins are split.", "Coordinates of k are in the reciprocal axes of the conventional cell.", "The remaining notes are on the crystal's structure and ground state.", "Without spin–orbit coupling, the gap in r²SCAN of a compound of Pb, Bi or Po can be far wider than the real one, as it is in PbTe and Bi₂Te₃.", "With spin–orbit coupling a gap in r²SCAN is usually too narrow, so it needn't be nearer the real one than the gap without."], "values": {"r²SCAN_gap_without_the_coupling_eV": 1.82, "r²SCAN_gap_with_the_coupling_eV": 1.41, "valence_top_at": "zone-boundary point k = (0, 0, 0.5)", "conduction_bottom_at": "zone-boundary point k = (0, 1, 0.5)", "valence_spin_splitting_meV": 0, "valence_spin_splitting_coefficient_α_eV_Å": 0, "conduction_spin_splitting_meV": 0, "conduction_spin_splitting_coefficient_α_eV_Å": 0}, "structure": {"cell": {"a": 7.09, "b": 12.23, "c": 6.997, "beta": 108.92}, "sites": [["Na", "4g", 0, 0.1683, 0], ["Pb", "2c", 0, 0, 0.5], ["Pb", "4h", 0, 0.3348, 0.5], ["Hf", "2b", 0, 0.5, 0], ["S", "4i", 0.2789, 0, 0.2377], ["S", "8j", 0.2239, 0.3518, 0.2185]], "relaxed_in": "r²SCAN", "starting_structure": "a calculated one from the Alexandria database"}, "ground_state": {"method": "r²SCAN", "program": "dft", "energy_above_hull_meV_per_atom": 34, "magnetic_order": "none"}, "notes_on_the_results": {"notes": ["Without the coupling, the conduction edge at the zone-boundary point k = (0, 1, 0.5) has three levels within 476 meV. With it, the second pair of levels there lies 404 meV higher than the first, and the third 854 meV higher. The closest fit to one threefold level has a split-off energy of 562 meV, with the reverse of the coupling's sign in p orbitals. That doesn't count as a value, since levels so far apart may be unrelated, and fit by chance.", "Without the coupling, the valence edge isn't a threefold level that lies clear of the other bands, so it gets no split-off energy."]}, "run_times": {"this_property": ["r²SCAN+SOC single point with band energies (12 atoms, 36 k-points, with a search for the band edges over many further k-points): 19 s on 16 vCPUs (Intel Xeon)."]}}